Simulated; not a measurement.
{"formula": "Fe3OF5", "space_group": "Cmmm", "property": "magnetic ground state among collinear orders", "method": {"name": "r²SCAN+U (U = 2.5 eV on Fe)", "program": "dft", "known_error": "On oxides and halides with a U in our tests, it told rightly whether a magnet has a net moment or is an antiferromagnet in 158 of 184, missed measured ordered moments by 0.3 μB on average, and gave an order to 10 of 11 that really have none. Its competing phases and elements may have used any of our builds. Put on one zero, their energies agreed within 0.13 meV per atom in nine of ten, but about one magnetic run in fifty ended in another state."}, "notes": ["The moments are spins alone, and a site's is that within a sphere whose radius is about 0.4 of its atom's shortest bond.", "A label such as Fe1 counts that element's sites, in the structure's order.", "In our tests on five chlorides and bromides, the gap in r²SCAN with a U was up to 1.5 eV too narrow. We have tested no fluoride, whose gap may be several eV too narrow."], "caution": "Some of these results are doubtful; see the notes after them.", "structure": {"cell": {"a": 6.766, "b": 19.919, "c": 3.153}, "sites": [["Fe", "2a", 0, 0, 0], ["Fe", "2c", 0.5, 0, 0.5], ["Fe", "4i", 0, 0.3292, 0], ["Fe", "4j", 0, 0.152, 0.5], ["O", "4i", 0, 0.1006, 0], ["F", "4h", 0.2093, 0, 0.5], ["F", "4i", 0, 0.229, 0], ["F", "4i", 0, 0.4288, 0], ["F", "8q", 0.2094, 0.3292, 0.5]], "relaxed_in": "r²SCAN+U (U = 2.5 eV on Fe)", "starting_structure": "a calculated one from the Alexandria database"}, "values": {"magnetic_order": "antiferromagnetic", "kind_of_order_is_decided_in_this_method": true, "net_moment_μB_per_formula_unit": 0.0, "site_moments_μB": {"Fe1": [3.4, -3.4], "Fe2": [3.42, -3.42], "Fe3": [3.44, -3.44], "Fe4": [3.86, -3.86], "F1": [0.03, -0.03], "F3": [0.04, -0.04], "F4": [0.06, -0.06]}, "list_of_orders": [{"order": "spins opposed in all of the Fe1–Fe1 pairs at 3.15 Å, half of the Fe1–Fe2 pairs at 3.74 Å, half of the Fe3–Fe4 pairs at 3.75 Å, half of the Fe2–Fe3 pairs at 3.76 Å, none of the Fe2–Fe4 pairs at 4.58 Å, none of the Fe3–Fe3 pairs at 4.66 Å and all of the Fe1–Fe3 pairs at 4.81 Å", "energy_meV_per_magnetic_atom": -71}, {"order": "spins opposed in all of the Fe1–Fe1 pairs at 3.15 Å, half of the Fe1–Fe2 pairs at 3.74 Å, half of the Fe3–Fe4 pairs at 3.75 Å, half of the Fe2–Fe3 pairs at 3.76 Å, none of the Fe2–Fe4 pairs at 4.58 Å, none of the Fe3–Fe3 pairs at 4.66 Å and none of the Fe1–Fe3 pairs at 4.81 Å", "energy_meV_per_magnetic_atom": -71}, {"order": "spins opposed in all of the Fe1–Fe1 pairs at 3.15 Å, half of the Fe1–Fe2 pairs at 3.74 Å, half of the Fe3–Fe4 pairs at 3.75 Å, half of the Fe2–Fe3 pairs at 3.76 Å, none of the Fe2–Fe4 pairs at 4.58 Å, all of the Fe3–Fe3 pairs at 4.66 Å and none of the Fe1–Fe3 pairs at 4.81 Å", "energy_meV_per_magnetic_atom": -71}, {"order": "the ground state's order (spins opposed in all of the Fe1–Fe1 pairs at 3.15 Å, half of the Fe1–Fe2 pairs at 3.74 Å, half of the Fe3–Fe4 pairs at 3.75 Å, half of the Fe2–Fe3 pairs at 3.76 Å, none of the Fe2–Fe4 pairs at 4.58 Å, all of the Fe3–Fe3 pairs at 4.66 Å and all of the Fe1–Fe3 pairs at 4.81 Å)", "energy_meV_per_magnetic_atom": -70}, {"order": "parallel spins", "energy_meV_per_magnetic_atom": 0}]}, "ground_state": {"method": "r²SCAN+U", "program": "dft", "energy_above_hull_meV_per_atom": 26}, "notes_on_the_results": {"notes": ["By their coarse meshes of k-points, the list's energies can be several meV off.", "Another structure of this formula, one from the Materials Project in space group C2/m, lies 12 meV per atom below the crystal.", "Spins are opposed in all of the Fe1–Fe1 pairs at 3.15 Å and in all of the Fe2–Fe2 pairs at 3.15 Å.", "This is the lowest state found from 41 collinear starts. The list's distances and energies, per Fe, are from rougher runs with fewer k-points, on the structure relaxed from parallel spins. With the two compared states relaxed and with the full k-points, this state lies 76 meV per Fe below parallel spins. The order that is lowest in the list has no final run to set against this one, so the pattern of the opposed spins is in doubt. In rougher runs, whose k-points may differ, another magnetic order lies only 1.9 meV per Fe above the one that is given, and has a gap in r²SCAN+U that is about 0.5 eV narrower. The list leaves out further states, from −70 up.", "In its magnetic order, a distortion shifts atoms by up to 0.04 Å, which is averaged out in the structure that is given. Before that averaging, Fe4 has 2 O at 1.86 and 1.90 Å.", "The electrons with a U may settle in several states, and this is the lowest that a search found in this cell."]}}